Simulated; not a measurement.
{"material": "amorphous Si₂N₂O", "defect": "holes trapped by the film itself, singly and as a closed-shell pair", "method": "These results are calculated by density functional theory, in the hybrid HSE06 unless a key names another functional. The film is modelled by 6 periodic cells, with no surface, which were chosen from 32 for a low energy, a wide gap and few dangling bonds. First the learned potential PET-MAD-S 1.6 quenched 1 from the melt at about 60 K/ps, with springs to keep hot anions from pairing; learned NEP potentials quenched 5 from the melt at about 4 K/ps and a chosen density, with springs against gas molecules, and the learned PET-MAD-S 1.6 annealed those. r²SCAN then aged each by keeping whichever of over 100 local disturbances lowered it, and r²SCAN+rVV10 relaxed it to zero stress. Plain r²SCAN then relaxed its atoms once more. Each site is one cell, with the deepest trap that was found in it at each charge. A pair can lie elsewhere than a single carrier, or switch several bonds, so U needn't be one trap's. Our plane-wave PAW DFT code relaxed each charge at fixed volume and spin, first in r²SCAN (500 eV) from distorted starts and from the neighbouring charges' structures, and then in HSE06 (450 eV) from the best of those, at the k-point (¼, ¼, ¼), with Γ too for the band edges. Spin–orbit coupling and zero-point motion are left out. Charged cells have Kumagai and Oba's correction, and vertical levels that of Gake et al., both in our own code, with the film's dielectric constants from perturbation theory in r²SCAN, at Γ in one to three of its cells. A carrier that is trapped away from the defect gets a point charge of its own, even in a neutral cell. Where such a neutral has one pair and no spin, the defect's point charge is shifted by the dipole of the ions' moves. With a distant carrier the correction is rough, and can be off by more than the error stated below.", "known_error": "In our tests, mostly on vacancies, H and main-group guests in oxides and nitrides, a site's thermodynamic level in HSE06 moved by 0.05 eV in VASP at the same structures (root mean square), by 0.2 in a cell four times as large, and by 0.2 with 60% more starts, which moved a mean of six sites by 0.1. Most hardly moved, and a few by 1 eV or more. Those starts moved HSE06's vertical levels by 0.4 eV, and formation energies in both HSE06 and r²SCAN by 0.2, apart from two sites in Si₃N₄. Where we compared them, HSE06's gaps of such cells lay from about 1.5 eV under measured ones (SiO₂ and AlN) to about 1 over (Nb₂O₅), so whether a level near an edge is in a real film's gap isn't settled.", "check_against_measurements": "We found no measured level of an identified defect in an amorphous nitride. In HSE06, eleven vertical levels in amorphous oxides were 0.9 eV from measured absorption, photoemission and detrapping energies (root mean square), which misses our bar of 0.6, though an absorption also has the attraction that these leave out. The error in a change was 1.2 eV, against 2.1 for predicting none. HSE06's thermodynamic levels in two silicate glasses failed against redox potentials in melts: under 80% of pairs were in order, and changes were worse than predicting none. A melt compensates each charge and these cells don't, and the errors follow the defect's charge, by about 1 eV for each unit.", "definitions": "A level is the Fermi level at which two relaxed charges are equal in energy, whatever barrier lies between them. A vertical level keeps the atoms of its first charge, and has no attraction between electron and hole. Each method's edges are its own highest filled and lowest empty levels of the same cell with nothing added. They can be tail states, and they and the film's own traps can lie on the miscoordinated atoms that a fast quench leaves. U is the level at which a charge gains an electron less that at which it loses one. A carrier counts as spread if under about half of it lies in a sphere of 15 atoms' volume. So small a cell can't hold a shallow, hydrogen-like state. A state with no unpaired electron is spin-restricted. Each method has its own state of each charge, which is the lowest that it found before any correction, except that one with a spread carrier has to be 0.7 eV lower to count. Charges that weren't tried can be lower, as the film itself can trap further carriers. A bond is any contact within 0.45 Å of the covalent radii's sum that no third atom bridges at over 80°. But two cations, or two anions, that have two N or O neighbours in common count as bonded only if they share a filled orbital near the gap. An atom's spin or share is that in its Voronoi cell. Where a state lists contacts between the film's cations, two that have an N or O neighbour in common appear only if they share a filled orbital near the gap. A real bond can be missing from that list.", "charges_tried": ["+2", "+1", "0"], "site": "2 of 6", "the_host_cells_atoms_by_number_of_bonds_in_r2scan": {"N": {"3": 44}, "O": {"2": 21, "3": 1}, "Si": {"4": 43, "5": 1}}, "structure_before_relaxing_made_from_the_r2scan_host": {"lattice_angstrom": [[11.263, -0.016, 0.034], [-0.017, 10.903, 0.056], [0.034, 0.056, 10.665]], "positions_angstrom": {"N1": [6.02, 0.72, 3.54], "N2": [8.65, 7.94, 7.77], "N3": [4.71, 7.51, 4.01], "N4": [7.74, 3.04, 8.18], "N5": [6.32, 3.41, 5.76], "N6": [2.37, 7.29, 5.45], "N7": [6.5, 10.7, 0.97], "N8": [9.62, 5.68, 1.91], "N9": [10.69, 3.6, 8.2], "N10": [6.73, 6.62, 5.93], "N11": [1.25, 10.53, 1.09], "N12": [2.36, 8.03, 0.31], "N13": [1.79, 3.39, 8.07], "N14": [4.74, 6.95, 9.86], "N15": [2.64, 7.97, 8.29], "N16": [6.69, 5.69, 8.48], "N17": [4.61, 8.49, 6.54], "N18": [7.08, 6.24, 0.83], "N19": [3.99, 10.61, 2.2], "N20": [11.16, 1.14, 9.6], "N21": [6.16, 3.87, 10.51], "N22": [10.05, 3.63, 3.53], "N23": [0.13, 8.1, 6.72], "N24": [7.45, 0.67, 6.04], "N25": [9.88, 1.01, 4.5], "N26": [3.45, 3.3, 0.99], "N27": [0.91, 2.76, 0.24], "N28": [10.05, 10.53, 7.37], "N29": [9.3, 9.41, 5.38], "N30": [0.41, 9.38, 9.29], "N31": [7.08, 8.58, 10.02], "N32": [9.05, 10.04, 9.87], "N33": [0.37, 3.45, 5.36], "N34": [3.88, 5.75, 7.33], "N35": [4.93, 4.99, 4.56], "N36": [2.87, 6.47, 2.73], "N37": [0.07, 6.18, 4.13], "N38": [4.34, 9.75, 10.13], "N39": [4.14, 2.52, 3.79], "N40": [4.3, 4.11, 8.98], "N41": [4.5, 10.82, 5.25], "N42": [9.05, 2.83, 6.14], "N43": [6.81, 9.15, 4.66], "N44": [0.33, 7.7, 1.61], "O45": [0.87, 5.58, 6.73], "O46": [2.13, 9.99, 6.81], "O47": [8.67, 4.71, 10.08], "O48": [5.34, 8.25, 1.4], "O49": [2.15, 9.01, 3.32], "O50": [10.62, 1.09, 1.84], "O51": [9.45, 7.24, 10.31], "O52": [1.65, 5.37, 0.57], "O53": [4.24, 11.06, 7.78], "O54": [6.55, 0.19, 8.98], "O55": [9.15, 7.69, 3.39], "O56": [7.66, 3.94, 2.01], "O57": [3.64, 3.22, 6.32], "O58": [5.13, 4.85, 2.14], "O59": [8.9, 5.35, 7.1], "O60": [8.79, 10.11, 2.89], "O61": [8.21, 1.54, 2.19], "O62": [2.38, 0.68, 3.57], "O63": [4.5, 1.57, 9.88], "O64": [5.68, 2.27, 1.63], "O65": [7.86, 5.13, 4.17], "O66": [1.39, 3.97, 2.74], "Si67": [9.17, 3.78, 7.54], "Si68": [4.98, 9.83, 1.1], "Si69": [5.76, 7.96, 5.31], "Si70": [3.78, 10.08, 6.59], "Si71": [7.27, 4.25, 9.29], "Si72": [7.35, 10.28, 10.2], "Si73": [10.47, 6.95, 2.75], "Si74": [2.31, 10.43, 2.49], "Si75": [4.16, 0.69, 3.67], "Si76": [7.44, 2.35, 6.53], "Si77": [3.55, 8.22, 9.74], "Si78": [7.74, 6.49, 7.34], "Si79": [1.84, 6.79, 1.35], "Si80": [8.65, 8.37, 9.45], "Si81": [8.77, 5.95, 0.44], "Si82": [2.97, 7.76, 3.92], "Si83": [6.52, 4.7, 1.21], "Si84": [4.6, 3.12, 10.29], "Si85": [6.26, 10.78, 5.0], "Si86": [4.7, 3.4, 5.12], "Si87": [1.82, 3.86, 1.15], "Si88": [3.39, 7.29, 6.86], "Si89": [8.44, 8.99, 4.02], "Si90": [8.8, 4.58, 2.96], "Si91": [10.44, 10.63, 9.03], "Si92": [3.3, 4.08, 7.65], "Si93": [0.54, 2.77, 9.19], "Si94": [6.69, 1.04, 2.08], "Si95": [9.17, 0.13, 5.87], "Si96": [4.92, 0.19, 9.16], "Si97": [4.42, 5.98, 3.3], "Si98": [4.96, 5.7, 8.7], "Si99": [6.57, 5.06, 5.15], "Si100": [0.39, 1.11, 0.57], "Si101": [9.43, 0.71, 2.86], "Si102": [6.05, 7.44, 0.16], "Si103": [0.29, 4.42, 3.88], "Si104": [0.62, 4.0, 6.96], "Si105": [0.92, 8.96, 0.34], "Si106": [0.73, 6.83, 5.68], "Si107": [1.29, 8.92, 7.8], "Si108": [9.85, 8.82, 6.84], "Si109": [4.48, 3.11, 2.29], "Si110": [10.15, 2.64, 4.91]}}, "gap_in_hse06_ev": 4.63, "gap_in_r2scan_ev": 3.67, "levels": [{"charges": "+2/+1", "above_valence_edge_in_hse06_ev": -1.03, "below_conduction_edge_in_hse06_ev": 5.65, "notes_on_hse06": ["Here it lies below the valence edge, so charge +2 is at best metastable."]}, {"charges": "+1/0", "above_valence_edge_in_hse06_ev": 0.25, "below_conduction_edge_in_hse06_ev": 4.38, "above_valence_edge_in_r2scan_ev": -0.23}, {"charges": "+2/0", "above_valence_edge_in_hse06_ev": -0.39, "below_conduction_edge_in_hse06_ev": 5.02, "notes_on_hse06": ["Here it lies below the valence edge, so charge +2 is at best metastable."]}], "vertical_levels": [{"from_charge": "+2", "to_charge": "+1", "above_valence_edge_in_hse06_ev": 3.12, "below_conduction_edge_in_hse06_ev": 1.51}, {"from_charge": "+1", "to_charge": "0", "above_valence_edge_in_hse06_ev": 1.24, "below_conduction_edge_in_hse06_ev": 3.38}], "u_by_charge_in_hse06_ev": {"+1": 1.27}, "states_in_hse06": [{"charge": "+2", "unpaired_electrons": 0, "carriers": "bound", "correction_included_in_hse06_ev": 1.07, "new_bonds_between_anions": ["N29–N43 at 1.61 Å"], "trapped_pairs": [{"what": "two holes, in a new bond", "mainly_on": [{"atom": "N29", "bonds": "N at 1.61, Si at 1.71, Si at 1.85, Si at 1.92 Å"}, {"atom": "N43", "bonds": "N at 1.61, Si at 1.83, Si at 1.92, Si at 1.96 Å"}]}], "other_minima": [{"uncorrected_energy_over_this_in_hse06_ev": 0.35, "unpaired_electrons": 0}], "unpaired_electrons_tried_in_either_method": [0], "starts": {"HSE06": 3, "r²SCAN": 14}, "largest_force_ev_per_angstrom": 0.006, "relaxed_positions_of_atoms_that_moved_over_0.15_angstrom": {"N23": [0.02, 8.18, 6.53], "N24": [7.29, 0.74, 6.13], "N29": [8.63, 9.46, 5.49], "N42": [9.08, 2.58, 6.27], "N43": [7.14, 9.21, 4.92], "O55": [9.39, 7.72, 3.53], "O60": [8.97, 10.1, 2.74], "Si89": [8.6, 9.03, 3.83], "Si95": [9.0, 0.36, 5.96]}}, {"charge": "+1", "unpaired_electrons": 1, "carriers": "bound", "lowest_of_the_charges_tried_at_fermi_levels": "below 0.25 eV", "correction_included_in_hse06_ev": 0.27, "atoms_with_most_spin": [{"atom": "N1", "spin": 0.73, "bonds": "Si at 1.71, Si at 1.72, Si at 1.95 Å"}], "unpaired_electrons_tried_in_either_method": [1], "starts": {"HSE06": 7, "r²SCAN": 6}, "largest_force_ev_per_angstrom": 0.013}, {"charge": "0", "unpaired_electrons": 0, "lowest_of_the_charges_tried_at_fermi_levels": "above 0.25 eV", "unpaired_electrons_tried_in_either_method": [0], "starts": {"HSE06": 1, "r²SCAN": 1}, "largest_force_ev_per_angstrom": 0.013}]}